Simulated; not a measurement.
{"formula": "BaVAs2O8", "space_group": "P2_1/c", "property": "effective masses", "method": {"name": "r²SCAN+U without spin–orbit coupling or phonons, as the bare bands' conductivity masses, averaged over each edge's carriers at 300 K", "program": "The DFT code and BoltzTraP2 26.3.1"}, "notes": ["A carrier's mass is the harmonic mean over directions.", "The distance to the next band is the least at one k-point, among the states within 0.1 eV of the edge.", "The moments are held in their order, which a real crystal may have lost at 300 K. Another order, even of nearly the same energy, can halve or double a heavy mass.", "Values are capped at 50 mₑ. A heavier mass is only rough, and the interpolation's noise can make it far too light.", "These masses can depend strongly on the U, and with the same U two codes differed by a quarter in one of our tests. Real carriers in such a crystal may hop as small polarons, which are left out.", "Coordinates of k are in the reciprocal axes of the conventional cell.", "The remaining notes are on the crystal's structure and ground state.", "A real form can lie above another if it is made at high pressure or temperature. DFT can also misrank two forms, as r²SCAN puts rutile above anatase, and hcp Co above bcc.", "r²SCAN+U can choose the wrong magnetic order, or give one to a crystal that really has none.", "A U can give moments to a compound with one d electron that really has none, as it does the metal SrVO₃, and VO₂, whose ions really pair."], "caution": "Some of these results are doubtful; see the notes after them.", "values": {"electron_mass_mₑ": 32, "electron_masses_by_direction_mₑ": {"at 6° from [101]": 20, "along b": 32, "at 13° from [10−1]": "over 50"}, "electron_density_of_states_mass_mₑ": 18, "effective_density_of_conduction_states_at_300_K_per_cm3": 1.9e+21, "conduction_bottom_at": "near k = (0.25, 0, 0.17)", "distance_to_the_next_conduction_band_of_its_spin_eV": 0.0, "hole_mass_mₑ": "over 50", "hole_masses_by_direction_mₑ": {"along b": "over 50", "at 4° from a": "over 50", "at 4° from the normal to the ab plane": "over 50"}, "hole_density_of_states_mass_mₑ": 23, "effective_density_of_valence_states_at_300_K_per_cm3": 2.8e+21, "valence_top_at": "zone-boundary point k = (0, 0, 0.5)", "distance_to_the_next_valence_band_of_its_spin_eV": 0.0}, "structure": {"cell": {"a": 7.58, "b": 14.676, "c": 6.781, "beta": 115.24}, "sites": [["Ba", "4e", 0.1794, 0.1222, 0.2132], ["V", "4e", 0.4807, 0.6498, 0.7006], ["As", "4e", 0.1678, 0.6814, 0.8984], ["As", "4e", 0.279, 0.5368, 0.2777], ["O", "4e", 0.0436, 0.1962, 0.8105], ["O", "4e", 0.1138, 0.6093, 0.076], ["O", "4e", 0.1511, 0.5124, 0.4169], ["O", "4e", 0.242, 0.7176, 0.5232], ["O", "4e", 0.3562, 0.6213, 0.8892], ["O", "4e", 0.3445, 0.0442, 0.6467], ["O", "4e", 0.3666, 0.2295, 0.6816], ["O", "4e", 0.4808, 0.5987, 0.43]], "relaxed_in": "r²SCAN+U (U = 1 eV on V)", "starting_structure": "a measured one from the Crystallography Open Database"}, "ground_state": {"method": "r²SCAN+U", "program": "dft", "energy_above_hull_meV_per_atom": 9, "magnetic_order": "antiferromagnetic", "kind_of_order_is_decided_in_this_method": false}, "notes_on_the_results": {"notes": ["The conduction band comes within 0.02 eV of its bottom at the zone-boundary point k = (0, 0, 0.5) too.", "Electrons, whose edge lies at a point near k = (0.25, 0, 0.17): 20.5 mₑ at 6° from [101], 32.5 along b and 77 at 13° from [10−1], with a harmonic mean of 32.4. Their band comes within 0.02 eV of that edge at the zone-boundary point k = (0, 0, 0.5), where the gap counts as direct. Their density-of-states mass, with all bands and valleys, is 17.7 mₑ. At the edge's own wavevector, the next band of its spin lies 0.04 eV higher. Among the states within 0.1 eV of the edge, that vertical distance falls to zero.", "Holes, whose edge lies at the zone-boundary point k = (0, 0, 0.5): 62 mₑ along b, 75 at 4° from a and 550 at 4° from the normal to the ab plane, with a harmonic mean of 96. Their density-of-states mass, with all bands and valleys, is 22.9 mₑ. At the edge's own wavevector, the next band of its spin lies 0.03 eV lower. Among the states within 0.1 eV of the edge, that vertical distance falls to zero.", "HSE06 puts a band edge in another valley, so the masses may differ from these.", "A check of the slopes at some points suggests that the interpolation makes the holes about 8% too light.", "The remaining notes are on the crystal's structure and ground state.", "The crystal lies 9 meV per atom above another structure of this formula, one from Alexandria in space group C2/m.", "The magnetic order is undecided, since the lowest states are too close to rank with confidence.", "The gap depends on the order: in r²SCAN+U and on the same k-points, another state, with a net moment of 0.5 μB per formula unit, has a gap that is 0.13 eV narrower."], "on_the_method": {"known_error": "We have no test on magnets or on bands as narrow as its electrons' and holes', whose masses depend strongly on the functional and the U, and whose real carriers often hop as small polarons."}}, "run_times": {"this_property": ["r²SCAN+U single point with band energies, 5 runs (48 atoms, 60 k-points, spin-polarised): from 81 s (bands at 2 k-points) to 9.7 min (bands at 320 k-points) on 16 vCPUs (AMD EPYC), summing to 25 min.", "BoltzTraP2, band interpolation and Boltzmann transport (48 atoms, 12 bands, 39 irreducible k-points): 3 s on 4 vCPUs (Intel Xeon).", "Together these used 6.7 vCPU-hours."]}}